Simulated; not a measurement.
{"material": "amorphous Zr₇₈Ni₂₂", "nominal_atomic_percent": {"Ni": 22.0, "Zr": 78.0}, "how_its_cells_were_made": "The learned potential PET-MAD-S 1.6 cooled 6 melts of about 100 atoms (starting temperature 1800 to 2100 K) at 14 to 16 K/ps, with its pressure corrected to DFT's, to 45% of their starting temperature, and then to 300 K in a few ps. VASP, in r²SCAN at one k-point, without spin, then relaxed each glass's atoms and volume at 0 K. So fast a quench leaves more disorder than a real glass has, and the composition may really crystallise or unmix.", "cell": "Number 1 of 6. One cell's values scatter about the glass's.", "atoms_in_the_cell": {"Ni": 22, "Zr": 78}, "structure": {"method": "A learned potential's quench, relaxed in r²SCAN by VASP.", "cubic_cell_side_angstrom": 12.648, "positions_angstrom": {"Ni": [[6.02, 11.96, 8.59], [2.82, 2.37, 4.89], [6.13, 3.79, 6.71], [8.32, 6.1, 3.55], [9.89, 10.29, 5.18], [2.34, 3.14, 7.34], [12.0, 3.28, 2.88], [6.87, 10.45, 10.58], [7.44, 3.77, 8.93], [12.59, 11.24, 11.42], [2.64, 6.97, 5.39], [1.32, 11.39, 3.06], [4.46, 6.81, 7.3], [12.34, 7.28, 2.71], [2.61, 1.15, 9.02], [12.15, 9.5, 4.06], [6.69, 8.56, 6.87], [5.29, 6.68, 0.39], [11.42, 5.08, 6.41], [9.94, 2.03, 8.8], [10.61, 1.17, 2.92], [10.78, 10.99, 9.47]], "Zr": [[1.33, 10.45, 5.8], [11.68, 6.81, 8.54], [6.02, 4.87, 2.63], [3.5, 12.36, 4.34], [1.17, 3.22, 0.58], [4.3, 9.05, 5.65], [9.91, 10.75, 11.94], [3.96, 4.68, 5.37], [1.96, 10.67, 0.54], [5.32, 9.29, 8.91], [3.42, 5.09, 0.24], [9.27, 7.36, 6.57], [4.3, 1.59, 6.91], [6.89, 6.33, 8.48], [7.3, 9.73, 4.3], [1.61, 5.39, 2.96], [2.11, 3.5, 10.13], [7.93, 1.66, 7.18], [1.81, 5.53, 7.72], [6.69, 2.6, 1.01], [12.14, 9.45, 1.36], [8.62, 5.25, 0.85], [8.39, 12.34, 9.71], [9.75, 4.44, 8.08], [3.56, 0.21, 1.2], [6.06, 11.98, 5.92], [1.41, 0.76, 11.49], [9.6, 10.68, 2.32], [4.57, 10.09, 2.48], [11.15, 0.88, 10.75], [12.01, 5.79, 0.62], [1.86, 8.73, 3.36], [10.0, 8.12, 3.69], [1.15, 6.26, 10.73], [9.12, 8.83, 9.45], [9.37, 5.95, 10.61], [10.87, 5.24, 3.72], [7.05, 7.79, 1.97], [1.17, 0.76, 6.41], [3.97, 11.93, 10.57], [11.32, 9.57, 7.21], [8.26, 10.55, 7.2], [2.02, 8.36, 7.85], [6.25, 4.79, 11.36], [4.6, 9.11, 12.2], [0.72, 3.83, 5.33], [6.36, 6.68, 5.24], [8.74, 3.02, 3.07], [7.16, 7.74, 11.4], [11.67, 4.01, 10.7], [10.79, 2.81, 0.64], [12.02, 8.79, 10.78], [11.7, 11.99, 4.35], [8.3, 4.41, 5.55], [8.56, 2.69, 11.02], [0.01, 7.21, 5.5], [4.12, 2.3, 11.84], [10.75, 2.34, 5.47], [6.41, 12.47, 2.66], [8.92, 0.57, 0.88], [7.19, 10.31, 0.47], [2.02, 7.66, 0.51], [10.72, 12.61, 7.37], [12.45, 2.63, 8.2], [6.01, 2.25, 4.5], [12.07, 12.57, 1.13], [6.41, 0.26, 11.98], [8.69, 0.08, 4.62], [4.01, 6.76, 10.14], [3.7, 2.93, 2.49], [9.8, 7.97, 0.47], [1.03, 1.47, 3.21], [0.74, 11.62, 8.93], [4.22, 7.14, 3.01], [4.6, 4.22, 8.61], [2.32, 9.41, 10.47], [5.86, 1.66, 9.46], [3.44, 11.34, 7.55]]}}, "density": {"method": "The volume that VASP's r²SCAN gave after the learned potential's quench.", "known_error": "Against 31 measured amorphous metals it was 3% high on average, and its root-mean-square error in a change was 9%.", "g_per_cm3": 6.9}, "resistivity": {"method": "Calculated by the Kubo–Greenwood formula, in r²SCAN without spin, by our plane-wave PAW DFT code, at 500 eV on a shifted 3×3×3 mesh. The formula's delta function is broadened to a half-width of 0.1 eV at 1/e of its height. The conductivity is averaged over the axes. The structure is VASP's relaxed one, with no thermal motion, so the temperature enters only by the Fermi function. Spin–orbit coupling, localisation beyond the cell, and a real sample's impurities, voids and surfaces are left out.", "known_error": "It narrowly missed our bar on 93 measured amorphous metals with under 40% of Mn, Fe and Co. It was about 10% low on average, and the root-mean-square error of the logarithm was 26% (32% among films), against 53% for one constant. By a split made afterwards, the 71 that are based on transition metals give 21% against 28%, with 83% of clearly different pairs in the right order, where our bar is 85%. All ten that measure over 300 µΩ cm came out at 0.4 to 0.7 of that. Only one of the 93 held nitrogen, and none was a boride or phosphide of an early transition metal.", "cautions": ["Some of these results are doubtful; see the notes after them."], "at_300_k_microohm_cm": 158.0, "at_other_broadenings_microohm_cm": {"0.05 eV": 171.0, "0.2 eV": 151.0, "0.4 eV": 146.0}, "notes_on_the_results": {"cautions": ["In this cell, the program found no broadening at which the conductivity is level at 300 K.", "Among the checked alloys that were calculated at 100 to 200 µΩ cm, one constant did as well as this method (22%), so a small difference from another such alloy may not be real."]}}, "density_of_states": {"method": "Our sums over the same levels, in r²SCAN without spin, by our plane-wave PAW DFT code, each broadened by exp(−x²/s²) with s = 0.15 eV, and counting both spins.", "known_error": "It wasn't checked against measurements. A measured Sommerfeld coefficient is larger than the bare one, by the electrons' coupling to vibrations and spins.", "at_the_fermi_level_per_ev_and_atom": 1.0}, "run_times": ["r²SCAN ground state and Kubo–Greenwood sums in our DFT code (100 atoms): 436 s on 16 vCPUs (AMD EPYC)."]}